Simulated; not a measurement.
{"formula": "W3Se4S2", "space_group": "P-6m2", "property": "point defect", "of": {"defect": "Se vacancy", "site": ["Se", "2g", 0, 0, 0.4038]}, "method": {"name": "DD-RSH-CAM supercell at one k-point, with the atoms held where r²SCAN+rVV10 left them after a search in PBEsol, and corrected for its size", "program": "VASP 6.6.1, with our DFT code for the band gap and the permittivities, and pydefect 0.10.1 for the correction", "known_error": "Seven anion vacancies' levels were 0.2 eV from measured ones on average."}, "notes": ["The remaining notes are on the crystal's structure and ground state.", "With spin–orbit coupling a gap in r²SCAN+rVV10 is usually too narrow, so it needn't be nearer the real one than the gap without."], "caution": "Some of these results are doubtful; see the notes after them.", "structure": {"cell": {"a": 3.253, "c": 20.001}, "sites": [["W", "1a", 0, 0, 0], ["W", "2h", "1/3", "2/3", 0.3197], ["Se", "2g", 0, 0, 0.2356], ["Se", "2g", 0, 0, 0.4038], ["S", "2h", "1/3", "2/3", 0.0768]], "relaxed_in": "r²SCAN+rVV10", "starting_structure": "a calculated one from the Alexandria database"}, "values": {"stable_charges": null, "transition_levels": null}, "ground_state": {"method": "r²SCAN+rVV10", "program": "our DFT code", "energy_above_hull_meV_per_atom": 21, "magnetic_order": "none"}, "notes_on_the_results": {"notes": ["The perfect crystal gains by a distortion that a defect or a carrier set off in another calculation, so it is probably unstable at 0 K, and these numbers are for the undistorted form.", "Charges from +2 to −2 were calculated, in a supercell of 81 atoms whose images lie 9.8 Å apart. There, at one mean-value k-point, away from Γ, VASP relaxed ten defect structures with PBEsol, and then, with r²SCAN+rVV10, the best at each charge that the defect held. A relaxation stops, often at its first step in the second functional, once it is predicted to gain under 4 meV more in the first or 8 meV in the second, and that gain is counted. One that runs out of steps may have up to 50 meV left. The size correction (after Kumagai and Oba) uses a static permittivity of 5.3 to 13.9 by axis. Of two sites it is on the one that is lowest at a charge of +2, by 0.10 eV in PBEsol. Its other charges were started only there, and on another site its levels may differ.", "VASP then ran DD-RSH-CAM on three of the defect's structures and on the perfect cell, with the atoms held. Those are the states that were stable in r²SCAN or might become so, and the hybrid hasn't tested any other charge. The valence-band top is the perfect cell's highest level, moved by r²SCAN's step from its k-point to the true top, and the gap of 1.2 eV is DD-RSH-CAM's by our DFT code. These values leave out spin–orbit coupling, which narrows the ground state's gap by 0.14 eV. DD-RSH-CAM's share of exact exchange falls from 100% at short range to 9% at long range, which is the inverse of the crystal's electronic permittivity, and is half way between at 0.4 Å. Where a band edge is made of d levels whose shell isn't full, DD-RSH-CAM's gap can be far too wide: by 1 to 3 eV in the monoxides from MnO to NiO (Liu et al., 2020, J. Phys.: Condens. Matter 32, 015502). In our tests it is 0.7 eV too wide in TiO₂, whose shell is empty, and in LiCoO₂, whose cobalt has no moment, it is 6.5 eV where HSE06 gives 4.2.", "Its levels in DD-RSH-CAM aren't settled, since not every run finished soundly.", "Counting from the valence-band top, the study from r²SCAN+rVV10's energies, in HSE06's gap of 1.1 eV, has no level in the gap.", "These further numbers aren't settled. By DD-RSH-CAM's own states, at 0 and −1, the charge is 0 throughout the gap.", "The remaining notes are on the crystal's structure and ground state.", "At its size, the gap in r²SCAN+rVV10 is typically 20 to 40% too narrow, by our tests, and can be under half the real one."]}, "run_times": {"this_property": ["Our DFT code, r²SCAN DFPT permittivity and Born charges with their ground state (9 atoms, 200 k-points, further k-points of its own for the field's response): 26 s on 16 vCPUs (AMD EPYC).", "Our DFT code, RPA@r²SCAN dielectric matrix at one q-point with its ground state (9 atoms, 9 k-points, 765 empty bands, 150 eV screening cutoff): 31 s on 16 vCPUs (Intel Xeon).", "Our DFT code, DD-RSH-CAM single point, 2 runs (9 atoms, 128 k-points): 76 to 88 s each on 16 vCPUs (Intel Xeon).", "Our DFT code, DD-RSH-CAM's screened stand-in single point with band energies (9 atoms, 128 k-points, bands at 3 k-points): 1.9 min on 16 vCPUs (Intel Xeon).", "Our DFT code, r²SCAN single point, 2 runs (9 atoms): 12 s (98 k-points) and 19 s (288 k-points) on 4 vCPUs (AMD EPYC).", "Our DFT code, r²SCAN single point with band energies, 3 runs (9 atoms, 200 k-points): from 18 s (bands at 6 k-points) to 24 s (bands at 79 k-points) on 4 vCPUs (AMD EPYC), summing to 65 s.", "Our DFT code, HSE06 single point with band energies (9 atoms, 128 k-points, bands at 3 k-points): 1.8 min on 16 vCPUs (Intel Xeon).", "Our DFT code, HSE06 single point (9 atoms, 128 k-points): 55 s on 16 vCPUs (Intel Xeon).", "Our DFT code, r²SCAN single point with band energies (9 atoms, 162 k-points, bands at 4 k-points): 13 s on 4 vCPUs (Intel Xeon).", "Our DFT code, r²SCAN DFPT Γ-point phonons, permittivity and Born charges with their ground state (9 atoms, 200 k-points, further k-points of its own for the field's response): 65 s on 16 vCPUs (Intel Xeon).", "pydefect, finite-size charge corrections, 11 runs: 2 to 4 s each on 4 vCPUs, summing to 34 s.", "Its runs, timed or not, include those on the perfect crystal, and the semilocal search for the defect's structures."]}}